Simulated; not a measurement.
{"formula": "In3AlN4", "space_group": "Cm", "property": "vacancy", "of": {"defect": "N vacancy", "site": ["N", "2a", 0.4326, 0, 0.0973], "charge": 0}, "method": {"name": "r²SCAN supercell, relaxed in a fixed cell", "program": "dft", "known_error": "In 25 pure metals the vacancy's energy was 0.3 eV from the measured one on average and up to 1.1 eV off, and five vacancies other than O's in compounds with a gap were 0.2 to 1.1 eV too low; no alloy or metallic compound was checked, and of magnetic compounds only two oxides, whose O vacancies were 0.3 and 0.9 eV too high."}, "notes": ["It is in a supercell of 72 atoms that repeats every 10.3 Å.", "In the compound the chemical potential of N is at most its element's, and wherever it is lower, the vacancy costs less by as much.", "This functional tends to spread electrons that may really be localised, with a distortion and a deep level, and no starting structure was made to localise one.", "Only the neutral defect was calculated, though in a crystal with a gap a charged one may cost less.", "An element's sites are numbered in the order in which the structure lists them."], "caution": "Some of these results are doubtful; see the notes after them.", "values": {"formation_energy_with_its_atom_put_in_its_element_eV": 0.62, "the_same_with_no_atom_moved_eV": 0.8, "element_as": "N₂ molecules", "change_of_net_moment_muB": null}, "structure": {"cell": {"a": 12.596, "b": 3.421, "c": 5.952, "beta": 117.86}, "sites": [["In", "2a", 0, 0, 0], ["In", "2a", 0.2424, 0, 0.9055], ["In", "2a", 0.4867, 0, 0.4897], ["Al", "2a", 0.7442, 0, 0.4169], ["N", "2a", 0.1964, 0, 0.2227], ["N", "2a", 0.4326, 0, 0.0973], ["N", "2a", 0.6818, 0, 0.6555], ["N", "2a", 0.9157, 0, 0.5901]], "relaxed_in": "r²SCAN", "starting_structure": "an ordered model of a disordered alloy, made by putting other elements into a structure from the Materials Project or the Crystallography Open Database and relaxing it with the learned potential PET-OMat"}, "ground_state": {"method": "r²SCAN", "program": "dft", "energy_above_hull_meV_per_atom": 69, "magnetic_order": "none"}, "notes_on_the_results": {"notes": ["Of the sites that DFT relaxed, the cheapest is N2.", "Relaxing moves the nearest atoms: 4 In by 0.11 Å inwards on average.", "It has no moment in this cell, where both spins share an odd number of electrons equally, though a lone vacancy would have at least one unpaired. The crystal's gap in r²SCAN is 0.73 eV, and the vacancy leaves 1.0 electrons in the conduction band or near it. Electrons or holes crowd the band of so small a cell, and an estimate of that, 0.89 eV, has been taken off the energy. Even so, the vacancy's energy can lie 0.5 eV from a lone one's.", "A learned potential (PET-OMat) gave DFT its first guesses, and found no other low minimum by pushing the atoms around this vacancy. Also relaxed: N4, 0.45 eV higher (its largest move is Al's 0.87 Å, its shortest new contact is Al–N at 2.26 Å and its highest filled level lies about 1.7 eV above the valence band); N3, 0.77 eV higher (its largest move is Al's 0.40 Å and its highest filled level lies about 1.7 eV above the valence band). A further site was relaxed only with that potential, which puts N1 higher, though it can misrank them.", "The remaining notes are on the crystal's structure and ground state.", "At its size, the gap in r²SCAN is typically 20 to 40% too narrow, by our tests, and can be under half the real one."]}, "run_times": {"this_property": ["The learned potential PET-OMat, relaxations of a supercell with a vacancy (71 atoms, 4 defect positions): 42 s on 16 vCPUs (AMD EPYC).", "r²SCAN relaxation in a fixed cell, 6 runs (16 k-points): from 28 s (72 atoms, 5 steps) to 51 s (71 atoms, 8 steps) on 16 vCPUs (AMD EPYC), summing to 3.8 min.", "r²SCAN single point, 14 runs (71 atoms): from 23 s (16 k-points) to 66 s (16 k-points, spin-polarised) on 16 vCPUs, summing to 10 min.", "r²SCAN single point, 2 runs (8 atoms): 9 s (144 k-points) and 18 s (432 k-points) on 4 vCPUs (AMD EPYC).", "Together these used 4.0 vCPU-hours.", "Its runs, timed or not, include those on the perfect crystal, but not any shared ones behind its element's energy."]}}